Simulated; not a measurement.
{"formula": "NaHoNiWO6", "space_group": "P2_1", "property": "effective masses", "method": {"name": "r²SCAN+U without spin–orbit coupling or phonons, as the bare bands' conductivity masses, averaged over each edge's carriers at 300 K", "program": "Our DFT code and BoltzTraP2 26.3.1"}, "notes": ["A carrier's mass is the harmonic mean over directions.", "The distance to the next band is the least at one k-point, among the states within 0.1 eV of the edge.", "Spin–orbit coupling on its heavy atoms can change the masses markedly.", "Real 4f levels, which are left out, can lie within the gap, and then take the place of a band edge.", "The moments are held in their order, which a real crystal may have lost at 300 K. Another order, even of nearly the same energy, can halve or double a heavy mass.", "Values are capped at 50 mₑ. A heavier mass is only rough, and the interpolation's noise can make it far too light.", "These masses can depend strongly on the U, and with the same U two codes differed by a quarter in one of our tests. Real carriers in such a crystal may hop as small polarons, which are left out.", "The remaining notes are on the crystal's structure and ground state.", "Ho is calculated as trivalent, with its 4f electrons held in the core, so their moment and levels are left out. Its PAW file is pslibrary's, regenerated with an added f projector that was set by agreement with VASP.", "In our tests on oxides of divalent Mn or Ni, the gap in r²SCAN with a U was mostly too narrow, by up to 1.8 eV.", "With spin–orbit coupling a gap in r²SCAN+U is usually too narrow, so it needn't be nearer the real one than the gap without.", "The ground state's values with spin–orbit coupling are our DFT code's without it, plus the changes that VASP finds in r²SCAN+U, since our DFT code can't add it with our PAW files that hold 4f electrons in the core.", "r²SCAN+U can choose the wrong magnetic order, or give one to a crystal that really has none."], "caution": "Some of these results are doubtful; see the notes after them.", "values": {"electron_mass_mₑ": 11, "electron_masses_by_direction_mₑ": {"along b": 4.2, "at 20° from [101]": 41, "along [10−1]": "over 50"}, "electron_density_of_states_mass_mₑ": 12, "effective_density_of_conduction_states_at_300_K_per_cm3": 9.9e+20, "distance_to_the_next_conduction_band_of_its_spin_eV": 0.0, "hole_mass_mₑ": 5.7, "hole_masses_by_direction_mₑ": {"at 3° from the normal to the ab plane": 3.0, "along b": 8.6, "at 3° from a": 12}, "hole_density_of_states_mass_mₑ": 5.9, "effective_density_of_valence_states_at_300_K_per_cm3": 3.6e+20, "distance_to_the_next_valence_band_of_its_spin_eV": 0.0}, "structure": {"cell": {"a": 5.298, "b": 5.492, "c": 7.731, "beta": 90.11}, "sites": [["Na", "2a", 0.2458, 0, 0.0016], ["Ho", "2a", 0.2659, 0.1056, 0.5007], ["Ni", "2a", 0.2498, 0.5445, 0.7497], ["W", "2a", 0.239, 0.5394, 0.2348], ["O", "2a", 0.0565, 0.2185, 0.779], ["O", "2a", 0.0762, 0.238, 0.2167], ["O", "2a", 0.1423, 0.5039, 0.4955], ["O", "2a", 0.3293, 0.5696, 0.0095], ["O", "2a", 0.4385, 0.8193, 0.3155], ["O", "2a", 0.4649, 0.845, 0.6854]], "relaxed_in": "r²SCAN+U (U = 2.4 eV on Ni and 3 eV on W)", "starting_structure": "a calculated one from the Open Quantum Materials Database"}, "ground_state": {"method": "r²SCAN+U", "program": "our DFT code", "energy_above_hull_meV_per_atom": 8, "magnetic_order_without_4f_moments": "antiferromagnetic"}, "notes_on_the_results": {"notes": ["Electrons: 4.18 mₑ along b, 40.6 at 20° from [101] and 99 along [10−1], with a harmonic mean of 11.0. Their density-of-states mass, with all bands and valleys, is 11.6 mₑ. At the edge's own wavevector, the next band of its spin lies 0.05 eV higher. Among the states within 0.1 eV of the edge, that vertical distance falls to zero.", "The magnetic cell is twice as large as the crystal's primitive cell. That folds the bands, so the next band can be the same one, brought from another wavevector.", "The remaining notes are on the crystal's structure and ground state.", "The ground state's band edges weren't searched for again with spin–orbit coupling, so its gap with that may be too wide."], "on_the_method": {"known_error": "We have no test on magnets or on bands as narrow as its electrons' and holes', whose masses depend strongly on the functional and the U, and whose real carriers often hop as small polarons."}}, "run_times": {"this_property": ["Our DFT code, r²SCAN+U single point with band energies, 7 runs (40 atoms, 96 k-points, spin-polarised): from 1.8 min (bands at 39 k-points) to 6.1 min (bands at 260 k-points) on 16 vCPUs (AMD EPYC), summing to 26 min.", "BoltzTraP2, band interpolation and Boltzmann transport (40 atoms, 32 bands, 371 irreducible k-points): 11 s on 4 vCPUs (AMD EPYC).", "Together these used 7.0 vCPU-hours."]}}